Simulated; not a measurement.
{"formula": "Ba3Zn3Si2", "space_group": "Cmcm", "property": "orbital make-up of the electronic states", "method": {"name": "r²SCAN, with Löwdin's projections of the states", "program": "our DFT code", "known_error": "In our tests on 61 crystals, our DFT code and VASP agreed within 0.05 eV on a centre and 1 point on a share nine times in ten, but another choice of orbitals often changes a share by 10 to 60% of itself, and typically moves a centre by 0.1 eV, or by 0.3 for an early metal's d and 0.7 for a metal's p."}, "notes": ["Our DFT code projects the states on free atoms' orbitals, made orthogonal by Löwdin's method, and our own script averages over energy, so counts and shares are approximate.", "A shell's centre is the mean energy of the middle 80% of its filled states, over all its element's atoms, and its marks are the means around their 10% and 90% points. Its count includes its share of the bonds, so a formally empty shell has one too.", "In our tests against measurement (in arXiv:1505.05245 and arXiv:2007.11150), r²SCAN put the d states of Zn and Cd 1.6 to 3.2 eV too high.", "Energies are from the Fermi level, and states are counted down to −17 eV. A shell may have gaps between its marks, so its centre is a mean and needn't be a level. Weight in a distant band can pull a mark far out, and the centre too.", "Densities of states are of both spins, and are converged to about 5%, except beside narrow peaks and in dips. Those at the Fermi level are averaged over about 0.1 eV, so beside a steep edge they take in its tail.", "The rest of the states lies in shells that aren't named, such as most elements' outer s, or in no orbital, as between the atoms. Most metals' empty p shells aren't projected on, so their neighbours' counts and shares take in part of that weight.", "The empty d shell of Ba is projected on for the shares, and not for the counts.", "The d shell of Ba is wide enough to take in part of the neighbours' states, so its weight at the Fermi level can be too high.", "These states are calculated without spin–orbit coupling, which would split Ba 5p."], "values": {"filled_shells": {"Ba 5p": {"electrons_per_atom": 6.0, "centre_eV": -13.86, "lower_mark_eV": -14.1, "upper_mark_eV": -13.6}, "Zn 3d": {"electrons_per_atom": 10.0, "centre_eV": -7.29, "lower_mark_eV": -7.7, "upper_mark_eV": -7.0}, "Si 3p": {"electrons_per_atom": 4.2, "centre_eV": -1.8, "lower_mark_eV": -4.9, "upper_mark_eV": -0.6}}, "states_at_the_fermi_level_per_eV_per_atom": 0.52, "mean_states_per_eV_per_atom_in_ranges_from_the_fermi_level": {"−1.5 to 0 eV": 0.63, "−0.3 to 0 eV": 0.5, "0 to 0.3 eV": 0.59, "0 to 1.5 eV": 0.57}, "shares_at_the_fermi_level_percent": {"Ba 5d": 50, "Si 3p": 18, "Zn 3d": 1, "the rest": 32}, "states_at_the_fermi_level_per_eV_per_atom_of_its_element": {"Ba 5d": 0.7, "Zn 3d": 0.008, "Si 3p": 0.37}}, "structure": {"cell": {"a": 4.346, "b": 12.567, "c": 16.914}, "sites": [["Ba", "4c", 0, 0.0357, 0.25], ["Ba", "8f", 0, 0.3441, 0.0909], ["Zn", "4c", 0, 0.7411, 0.25], ["Zn", "8f", 0, 0.0696, 0.0576], ["Si", "8f", 0, 0.3675, 0.6142]], "relaxed_in": "r²SCAN", "starting_structure": "a calculated one from the Alexandria database"}, "ground_state": {"method": "r²SCAN", "program": "our DFT code", "energy_above_hull_meV_per_atom": 62, "magnetic_order": "none"}, "notes_on_the_results": {"notes": ["Within 1.5 eV of the Fermi level the density of states, per eV and atom and averaged over about 0.1 eV, is highest (1.03) at −0.95 eV. It stays above half of that from −1.83 to −0.68 eV, which reaches beyond those 1.5 eV. Within 1.5 eV of the Fermi level it is lowest (0.38) at −0.55 eV."]}, "run_times": {"this_property": ["Our DFT code, r²SCAN single point with density of states, 2 runs (16 atoms, 243 k-points, 1,024-point k-mesh for the density of states): 52 to 90 s each on 16 vCPUs.", "Of these, the runs added for the analysis of the shells (methods run: r²SCAN) used 14 vCPU-minutes.", "Of these, the runs added for the analysis of the Fermi level (methods run: r²SCAN) used 24 vCPU-minutes.", "A calculation may also rest on runs that weren't added for it."]}}